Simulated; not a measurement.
{"formula": "Mg3Pd4Cu", "space_group": "R-3m", "property": "orbital make-up of the electronic states", "method": {"name": "r²SCAN, with Löwdin's projections of the states", "program": "our DFT code", "known_error": "In our tests on 61 crystals, our DFT code and VASP agreed within 0.05 eV on a centre and 1 point on a share nine times in ten, but another choice of orbitals often changes a share by 10 to 60% of itself, and typically moves a centre by 0.1 eV, or by 0.3 for an early metal's d and 0.7 for a metal's p."}, "notes": ["Our DFT code projects the states on free atoms' orbitals, made orthogonal by Löwdin's method, and our own script averages over energy, so counts and shares are approximate.", "A shell's centre is the mean energy of the middle 80% of its filled states, over all its element's atoms, and its marks are the means around their 10% and 90% points. Its count includes its share of the bonds, so a formally empty shell has one too.", "Energies are from the Fermi level, and states are counted down to −12 eV. A shell may have gaps between its marks, so its centre is a mean and needn't be a level. Weight in a distant band can pull a mark far out, and the centre too.", "Densities of states are of both spins, and are converged to about 5%, except beside narrow peaks and in dips. Those at the Fermi level are averaged over about 0.1 eV, so beside a steep edge they take in its tail."], "caution": "Some of these results are doubtful; see the notes after them.", "values": {"filled_shells": {"Pd 4d": {"electrons_per_atom": 9.6, "centre_eV": -3.29, "lower_mark_eV": -4.7, "upper_mark_eV": -1.8}, "Cu 3d": {"electrons_per_atom": 9.8, "centre_eV": -2.37, "lower_mark_eV": -4.0, "upper_mark_eV": -1.5}}, "states_at_the_fermi_level_per_eV_per_atom": 0.39, "mean_states_per_eV_per_atom_in_ranges_from_the_fermi_level": {"−1.5 to 0 eV": 0.34, "−0.3 to 0 eV": 0.25, "0 to 0.3 eV": 0.39, "0 to 1.5 eV": 0.32}, "shares_at_the_fermi_level_percent": {"Pd 4d": 31, "Cu 3d": 3, "the rest": 66}, "states_at_the_fermi_level_per_eV_per_atom_of_its_element": {"Pd 4d": 0.24, "Cu 3d": 0.091}}, "structure": {"cell": {"a": 4.381, "c": 21.501}, "sites": [["Mg", "3a", 0, 0, 0], ["Mg", "6c", 0, 0, 0.2475], ["Pd", "6c", 0, 0, 0.1257], ["Pd", "6c", 0, 0, 0.3763], ["Cu", "3b", 0, 0, 0.5]], "relaxed_in": "r²SCAN", "starting_structure": "a calculated one from the Alexandria database"}, "ground_state": {"method": "r²SCAN", "program": "our DFT code", "energy_above_hull_meV_per_atom": 5, "magnetic_order": "none"}, "notes_on_the_results": {"notes": ["Within 1.5 eV of the Fermi level the density of states, per eV and atom and averaged over about 0.1 eV, is highest (1.43) at the lower end of that range. Within 1.5 eV of the Fermi level it is lowest (0.17) at −0.30 eV.", "The rest of the states lies in shells that aren't named, such as most elements' outer s, or in no orbital, as between the atoms. At the Fermi level it is so large that the named shells are a poor description. Most metals' empty p shells aren't projected on, so their neighbours' counts and shares take in part of that weight."]}, "run_times": {"this_property": ["Our DFT code, r²SCAN single point with density of states (8 atoms, 10×10×10 k-mesh, 18×18×18 k-mesh for the density of states): 27 s on 16 vCPUs (AMD EPYC)."]}}